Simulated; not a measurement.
{"formula": "CdAlSbS", "space_group": "R3m", "property": "point defect", "of": {"defect": "S on Sb's site"}, "method": {"name": "HSE06 supercell at one k-point, with the atoms held where r²SCAN+rVV10 left them after a search in PBEsol, and corrected for its size", "program": "VASP 6.6.1, with our DFT code for the band gap and the permittivities, and pydefect 0.10.1 for the correction"}, "notes": ["Charges from +1 to −1 were calculated, in a supercell of 48 atoms whose images lie 11.2 Å apart. There, at one mean-value k-point, away from Γ, VASP relaxed eleven defect structures with PBEsol, and then, with r²SCAN+rVV10, the best at each charge that the defect held. A relaxation stops, often at its first step in the second functional, once it is predicted to gain under 4 meV more in the first or 8 meV in the second, and that gain is counted. One that runs out of steps may have up to 50 meV left. The size correction (after Kumagai and Oba) uses a static permittivity of 10.4 to 10.7 by axis.", "Only the nearest neighbours are listed, so longer bonds may be left out.", "A shallow level's depth isn't the hybrid's own, since the model takes its mass and permittivity from the study in r²SCAN.", "The remaining notes are on the crystal's structure and ground state.", "Without spin–orbit coupling, a narrow gap in r²SCAN+rVV10 of a compound of Sb, Te, Hg or Tl can be too wide as well as too narrow.", "With spin–orbit coupling a gap in r²SCAN+rVV10 is usually too narrow, so it needn't be nearer the real one than the gap without."], "caution": "Some of these results are doubtful; see the notes after them.", "values": {"host_band_gap_eV": 1.05, "stable_charges": [1, 0], "transition_levels": [{"charges": "+1/0", "above_valence_band_eV": 1.02, "below_conduction_band_eV": 0.02, "kind": "shallow donor"}]}, "structure": {"cell": {"a": 4.267, "c": 20.548}, "sites": [["Cd", "3a", 0, 0, 0], ["Al", "3a", 0, 0, 0.4883], ["Sb", "3a", 0, 0, 0.8657], ["S", "3a", 0, 0, 0.3769]], "relaxed_in": "r²SCAN+rVV10", "starting_structure": "a calculated one, made by putting other elements into a structure from the Materials Project or the Crystallography Open Database and relaxing it with the learned potential PET-OMat"}, "ground_state": {"method": "r²SCAN+rVV10", "program": "our DFT code", "energy_above_hull_meV_per_atom": 36, "magnetic_order": "none"}, "notes_on_the_results": {"notes": ["VASP then ran HSE06 on two of the defect's structures and on the perfect cell, with the atoms held. Those are the states that were stable in r²SCAN or might become so, and the hybrid hasn't tested any other charge. The valence-band top is the perfect cell's highest level, moved by r²SCAN's step from its k-point to the true top, and the gap of 1.0 eV is HSE06's by our DFT code. These values leave out spin–orbit coupling, which narrows the ground state's gap by 0.20 eV.", "As the Fermi level rises through the gap, the defect's charge goes from +1 to 0. (+1/0) is shallow: no deeper state of its electron was found, and a hydrogen-like model with a calculated band mass of 0.18 free-electron masses binds it by roughly 0.022 eV. No negative state was found to be stable in the gap.", "Counting from the valence-band top, the study from r²SCAN+rVV10's energies, in the same gap, has (+1/0) shallow, about 0.022 eV from the conduction-band bottom by a hydrogen-like model.", "At a charge of +1, it has 3 Al at 2.41 to 2.44 Å and 1 Cd at 2.88 Å, where Sb had 3 Al at 2.62 Å and 1 Cd at 2.76 Å.", "In HSE06 some of the charge is in a band at a charge of 0, so that state is left out.", "At a charge of −1 the extra electrons spread widely from each of the search's usual starting structures that settled in PBEsol, whose conduction band lies too low. So four distorted starting structures were relaxed again at a k-point where that band lies 0.67 eV higher. The lowest structure that kept those electrons localised was relaxed in r²SCAN+rVV10 at the usual k-point, and kept them there too.", "These further numbers aren't settled. A state at a charge of 0 isn't counted, since some of the charge is in a band. If it is counted, then by HSE06's own states, at +1 and 0, (+1/0) lies 0.43 eV inside the conduction band. The energy of so spread an electron depends on the cell. At its one k-point, the perfect crystal's lowest empty level lies 0.74 eV above the conduction-band bottom, and the electron gains up to 0.10 eV by exchange with itself."], "on_the_method": {"known_error": "This sort of defect wasn't checked systematically, but donors' levels deeper than 0.1 eV were 0.3 eV from measured ones on average, and anion vacancies' 0.5 eV."}}, "run_times": {"this_property": ["Our DFT code, r²SCAN single point, 2 runs (4 atoms): 5 s (108 k-points) and 8 s (392 k-points) on 4 vCPUs.", "Our DFT code, r²SCAN single point with band energies, 4 runs (4 atoms, 242 k-points): from 4 s (bands at 12 k-points) to 12 s (bands at 150 k-points) on 4 vCPUs, summing to 28 s.", "Our DFT code, HSE06 single point with band energies (4 atoms, 196 k-points, bands at 1 k-point): 20 s on 16 vCPUs (AMD EPYC 9R45).", "Our DFT code, r²SCAN single point with band energies (4 atoms, 196 k-points, bands at 4 k-points): 3 s on 4 vCPUs (Intel Xeon 6975P-C).", "Our DFT code, r²SCAN DFPT Γ-point phonons, permittivity and Born charges with their ground state (4 atoms, 392 k-points, further k-points of its own for the field's response): 3.9 min on 4 vCPUs (Intel Xeon Platinum 8259CL).", "pydefect, finite-size charge corrections, 12 runs: 2 to 4 s each on 4 vCPUs (AMD EPYC), summing to 33 s.", "Its runs, timed or not, include those on the perfect crystal, and the semilocal search for the defect's structures."]}}